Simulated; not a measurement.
{"formula": "SrZnGa2Sn", "space_group": "Imm2", "property": "orbital make-up of the electronic states", "method": {"name": "r²SCAN, with Löwdin's projections of the states", "program": "our DFT code", "known_error": "In our tests on 61 crystals, our DFT code and VASP agreed within 0.05 eV on a centre and 1 point on a share nine times in ten, but another choice of orbitals often changes a share by 10 to 60% of itself, and typically moves a centre by 0.1 eV, or by 0.3 for an early metal's d and 0.7 for a metal's p."}, "notes": ["Our DFT code projects the states on free atoms' orbitals, made orthogonal by Löwdin's method, and our own script averages over energy, so counts and shares are approximate.", "A shell's centre is the mean energy of the middle 80% of its filled states, over all its element's atoms, and its marks are the means around their 10% and 90% points. Its count includes its share of the bonds, so a formally empty shell has one too.", "In our tests against measurement (in arXiv:1505.05245 and arXiv:2007.11150), r²SCAN put the d states of Zn and Cd 1.6 to 3.2 eV too high.", "Energies are from the Fermi level, and states are counted down to −17 eV. A shell may have gaps between its marks, so its centre is a mean and needn't be a level. Weight in a distant band can pull a mark far out, and the centre too.", "Densities of states are of both spins, and are converged to about 5%, except beside narrow peaks and in dips. Those at the Fermi level are averaged over about 0.1 eV, so beside a steep edge they take in its tail.", "The rest of the states lies in shells that aren't named, such as most elements' outer s, or in no orbital, as between the atoms. Most metals' empty p shells aren't projected on, so their neighbours' counts and shares take in part of that weight.", "The empty d shell of Sr is projected on for the shares, and not for the counts.", "The d shell of Sr is wide enough to take in part of the neighbours' states, so its weight at the Fermi level can be too high.", "These states are calculated without spin–orbit coupling, which would split Sn 5p."], "structure": {"cell": {"a": 4.502, "b": 4.561, "c": 11.054}, "sites": [["Sr", "2a", 0, 0, 0], ["Zn", "2a", 0, 0, 0.384], ["Ga", "2a", 0, 0, 0.6066], ["Ga", "2b", 0, 0.5, 0.7494], ["Sn", "2b", 0, 0.5, 0.2511]], "relaxed_in": "r²SCAN", "starting_structure": "a calculated one from the Alexandria database"}, "values": {"filled_shells": {"Zn 3d": {"electrons_per_atom": 9.9, "centre_eV": -7.87, "lower_mark_eV": -8.1, "upper_mark_eV": -7.6}, "Ga 4s": {"electrons_per_atom": 1.4, "centre_eV": -6.2, "lower_mark_eV": -9.8, "upper_mark_eV": -1.9}, "Ga 4p": {"electrons_per_atom": 2.5, "centre_eV": -3.22, "lower_mark_eV": -8.1, "upper_mark_eV": -0.8}, "Sn 5s": {"electrons_per_atom": 1.5, "centre_eV": -7.56, "lower_mark_eV": -10.3, "upper_mark_eV": -2.6}, "Sn 5p": {"electrons_per_atom": 3.0, "centre_eV": -3.37, "lower_mark_eV": -7.6, "upper_mark_eV": -0.9}}, "states_at_the_fermi_level_per_eV_per_atom": 0.18, "mean_states_per_eV_per_atom_in_ranges_from_the_fermi_level": {"−1.5 to 0 eV": 0.32, "−0.3 to 0 eV": 0.19, "0 to 0.3 eV": 0.21, "0 to 1.5 eV": 0.36}, "shares_at_the_fermi_level_percent": {"Ga 4p": 43, "Sr 4d": 18, "Sn 5p": 18, "Ga 4s": 8, "Sn 5s": 5, "Zn 3d": 1, "the rest": 9}, "states_at_the_fermi_level_per_eV_per_atom_of_its_element": {"Sr 4d": 0.16, "Zn 3d": 0.005, "Ga 4s": 0.035, "Ga 4p": 0.2, "Sn 5s": 0.041, "Sn 5p": 0.16}}, "ground_state": {"method": "r²SCAN", "program": "our DFT code", "energy_above_hull_meV_per_atom": 35, "magnetic_order": "none"}, "notes_on_the_results": {"notes": ["Within 1.5 eV of the Fermi level the density of states, per eV and atom and averaged over about 0.1 eV, is highest (0.68) at +1.20 eV. Within 1.5 eV of the Fermi level it is lowest (0.18) at −0.10 eV."]}, "run_times": {"this_property": ["Our DFT code, r²SCAN single point with density of states, 2 runs (5 atoms, 9×9×9 k-mesh, 16×16×16 k-mesh for the density of states): 30 to 38 s each on 16 vCPUs (AMD EPYC).", "Of these, the runs added for the analysis of the shells (methods run: r²SCAN) used 8.0 vCPU-minutes.", "Of these, the runs added for the analysis of the Fermi level (methods run: r²SCAN) used 10 vCPU-minutes.", "A calculation may also rest on runs that weren't added for it."]}}